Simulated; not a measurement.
{"formula": "CsF", "space_group": "Fm-3m", "property": "relaxed structure and ground state", "method": {"name": "BEEF-vdW", "program": "VASP 6.6.1", "in_general": "The crystal is relaxed with density functional theory in VASP, a plane-wave PAW code, using BEEF-vdW, a nonlocal van der Waals functional that was trained on molecules, solids and surfaces, with spin. DFT starts from a learned potential's guess (PET-MAD or PET-OMat) where that lies near the starting structure, and from the starting structure too where the guess goes far. A few collinear magnetic orders are tried wherever a moment survives, and the relaxation keeps the starting symmetry unless such an order lowers it. All this is at 0 K, for perfectly ordered crystals, without zero-point energy, spin–orbit coupling or a Hubbard U. VASP gives the energies, forces and stresses, and our own optimiser moves the atoms and the cell, with the stress corrected for the finite cutoff."}, "structure": {"cell": {"a": 6.211}, "sites": [["Cs", "4a", 0, 0, 0], ["F", "4b", 0.5, 0.5, 0.5]], "relaxed_in": "BEEF-vdW", "starting_structure": "a measured one from the Crystallography Open Database", "before_relaxation": {"space_group": "Fm-3m", "cell": {"a": 6.008}, "sites": [["Cs", "4a", 0, 0, 0], ["F", "4b", 0.5, 0.5, 0.5]]}}, "values": {"volume_Å3_per_atom": 29.95, "density_g_per_cm3": 4.21, "formation_energy_eV_per_atom": -2.793, "band_gap_eV": 5.32, "least_direct_gap_eV": 5.54, "magnetic_order": "none"}, "measured": ["Measured at an unlisted temperature: a = 6.008 Å (Wyckoff, Crystal Structures, volume 1, 1963; COD 9008621). The relaxed volume is 10.5% larger."], "notes_on_the_results": {"notes": ["Relaxed CsF: space group Fm-3m, 2 atoms in the primitive cell, 29.95 Å³ per atom, 4.21 g/cm³", "Neighbours: Cs has 6 F at 3.11 Å [CsF₆ octahedron]. F has 6 Cs at 3.11 Å.", "Formation energy: −2.793 eV per atom, from bcc Cs (space group Im-3m) and F₂ molecules.", "Magnetism: no moments survive from a start with parallel spins.", "Band gap (BEEF-vdW): 5.32 eV, indirect, from X to Γ. The least direct gap is 5.54 eV, at Γ."]}, "run_times": {"this_calculation": ["VASP, BEEF-vdW single point, 2 runs (2 atoms): 24 s (5×5×5 k-mesh, spin-polarised, light settings) and 26 s (7×7×7 k-mesh) on 16 vCPUs (AMD EPYC).", "The learned potential PET-OMat, finite-difference Hessian to precondition DFT's relaxation (2 atoms): 13 s on 4 vCPUs (AMD EPYC).", "VASP, BEEF-vdW relaxation (2 atoms, 5×5×5 k-mesh, 4 steps): 48 s on 16 vCPUs (AMD EPYC).", "VASP, BEEF-vdW single point with band energies (2 atoms, 6×6×6 k-mesh, bands at 52 k-points): 20 s on 16 vCPUs (Intel Xeon).", "Together these used 32 vCPU-minutes."]}}